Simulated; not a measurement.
{"formula": "CeIr2", "space_group": "Fd-3m", "property": "relaxed structure and ground state", "method": {"name": "B3LYP", "program": "dft", "in_general": "The crystal is relaxed with density functional theory in a plane-wave PAW code, using B3LYP, a hybrid functional that was fitted to molecules, with a fifth of exact exchange, with spin. DFT starts from a learned potential's guess (PET-MAD or PET-OMat) where that lies near the starting structure, and from the starting structure too where the guess goes far. A few collinear magnetic orders are tried wherever a moment survives, and the relaxation keeps the starting symmetry unless such an order lowers it. All this is at 0 K, for perfectly ordered crystals, without zero-point energy, spin–orbit coupling, a Hubbard U or long-range dispersion forces. Here r²SCAN relaxes each crystal first and searches its magnetic orders. B3LYP then relaxes it again on a coarser k-mesh, and its energy is corrected to the usual mesh by the change that r²SCAN shows between the two. In HSE06, where we tested it, that leaves an error of about 2 meV per atom in an insulator, and up to 20 in a metal. Where both functionals give a crystal no moments and a gap of over 0.15 eV, and r²SCAN shows that the coarser mesh displaces its structure, that is corrected in the same way.", "caveats": ["Elemental Ce has several states of the f electrons in B3LYP, and we haven't checked that the lowest is found. So a formation energy is less sure than usual."]}, "notes": ["Ce's 4f electrons are in the valence. Functionals often place such levels poorly, and we haven't tested B3LYP on them.", "B3LYP began from r²SCAN's result, and ran on a coarser k-mesh. Its energy is corrected to the usual mesh by the change that r²SCAN shows between the two, which in a metal leaves it uncertain by 5 to 20 meV per atom.", "Elemental Ce has several states of the f electrons in B3LYP, and we haven't checked that the lowest is found. So a formation energy is less sure than usual."], "structure": {"origin_choice": 2, "cell": {"a": 7.761}, "sites": [["Ce", "8a", 0.125, 0.125, 0.125], ["Ir", "16d", 0.5, 0.5, 0.5]], "relaxed_in": "B3LYP", "starting_structure": "a calculated one from the Materials Project", "before_relaxation": {"space_group": "Fd-3m", "origin_choice": 2, "cell": {"a": 7.595}, "sites": [["Ce", "8a", 0.125, 0.125, 0.125], ["Ir", "16d", 0.5, 0.5, 0.5]]}}, "values": {"volume_Å3_per_atom": 19.48, "density_g_per_cm3": 14.91, "formation_energy_eV_per_atom": -0.959, "band_gap_eV": 0.0, "magnetic_order": "ferromagnetic", "net_spin_moment_μB_per_formula_unit": 0.94, "largest_atomic_spin_moment_μB": 1.01}, "notes_on_the_results": {"notes": ["Relaxed CeIr₂: space group Fd-3m, 6 atoms in the primitive cell, 19.48 Å³ per atom, 14.91 g/cm³", "Neighbours: Ce has 12 Ir at 3.22 Å and 4 Ce at 3.36 Å. Ir has 6 Ir at 2.74 Å and 6 Ce at 3.22 Å [icosahedron].", "Formation energy: −0.959 eV per atom, from double hcp Ce (space group P6_3/mmc, ferromagnetic in the lowest state that our search found in B3LYP; B3LYP puts this form 18 meV per atom lower than fcc Ce) and fcc Ir (space group Fm-3m).", "Magnetism: ferromagnetic, with a net moment of 0.94 μB per formula unit (μ₀M = 0.188 T). The moments within atomic spheres, whose radii are about 0.4 of each atom's shortest bond and so grow with it, are Ce 1.01, Ir −0.06 μB. This order is the lowest that a search in r²SCAN found from six collinear starts. In r²SCAN itself, the state without moments lies 3.5 meV per Ce above parallel spins.", "The d or f electrons can settle in several states. Started with a U on them, they end 183 meV per atom lower than from the usual start, before B3LYP moves any atom, and that state is given. The U itself isn't in the result.", "r²SCAN had relaxed the crystal to 18.18 Å³ per atom.", "Band gap (B3LYP): none, so it is a metal."]}, "run_times": {"this_calculation": ["r²SCAN single point, 13 runs: from 5 s (6 atoms, 7×7×7 k-mesh, light settings) to 3.2 min (6 atoms, 7×7×7 k-mesh, spin-polarised, light settings) on 4 vCPUs, summing to 11 min.", "r²SCAN single point (12 atoms, 216 k-points, spin-polarised, light settings): 46 s on 16 vCPUs (AMD EPYC).", "r²SCAN relaxation, 3 runs (6 atoms, 7×7×7 k-mesh): from 17 s (4 steps) to 56 s (spin-polarised, 4 steps) on 4 vCPUs (AMD EPYC), summing to 97 s.", "B3LYP single point, 4 runs (6 atoms, 5×5×5 k-mesh): from 29 s to 65 s (spin-polarised) on 16 vCPUs, summing to 3.5 min.", "PBEsol+U single point, 2 runs (6 atoms, 3×3×3 k-mesh, spin-polarised): 3 to 6 s each on 4 vCPUs.", "PBEsol+U search for the lowest filling of the orbitals (6 atoms, 3×3×3 k-mesh, spin-polarised, light settings): 48 s on 4 vCPUs (Intel Xeon).", "B3LYP relaxation (6 atoms, 5×5×5 k-mesh, spin-polarised, 5 steps): 2.3 min on 16 vCPUs (AMD EPYC).", "Together these used 2.7 vCPU-hours."]}}